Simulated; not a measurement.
{"material": "amorphous Si₀.₉Ga₀.₁O₁.₆₇N₀.₁₉ on monolayer MoTe₂", "family": "amorphous insulators on monolayer channels", "design": {"channel": "MoTe2", "host": "Si", "guest": "Ga", "share": 0.1, "nitrogen": 0.1}, "what": "one periodic stack of amorphous Si₀.₉Ga₀.₁O₁.₆₇N₀.₁₉ and monolayer MoTe₂, with two interfaces", "formula": "Ga6Mo12H8N12O97Si51Te24", "method": "A stack is periodic, with one perfect trigonal prismatic sheet of 12 formula units between the two faces of a film of the insulator. The film was melted and quenched alone by the learned potential PET-MAD, with every mass set to 25 u, and four hydrogens on each face, which extra anions balance (two H₂O in an oxide). Restraints kept it within 21 Å, the anions apart, and each hydrogen on an anion near its face. That potential, with D3's dispersion, laid the sheet on the film and set the stack's height. Then r²SCAN+rVV10 relaxed its atoms for up to about eight steps at Γ, and r²SCAN at one other k-point lined up the sheet and the film's middle by the potentials at their atoms. The insulator's edges are medians over 6 cells of the glass alone, which PET-MAD quenched and r²SCAN relaxed. They are from PBE0 with 1/ε∞ of exact exchange, in one snapshot of PET-MAD's zero-point and 300 K vibrations. The sheet is cut from the 2H crystal, as r²SCAN+rVV10 relaxes that. Its edges are the free sheet's in HSE06, each moved as spin–orbit coupling moves r²SCAN's. The code is our DFT code, but for the crystal, the spin–orbit shifts and the glass's ε∞, which are VASP's.", "check_against_measurements": {"summary": "This method failed its check, against 20 barriers for holes by photoemission on MoS₂ and WS₂ of one or more layers. A change of insulator was 1.31 eV off (root mean square), where 0.5 was allowed and predicting no change gives 1.28. The values were 1.0 eV off, and the worst, one each of TiO₂ and ZnO, 2.5 eV. Three changes of channel on silica were 0.95 eV off, against 0.57. Six conduction edges by internal photoemission were from 0.4 eV too low to 1.4 eV too high. These figures are from before hydrogen was tethered to the anions in the melt. The channel's gap, which the barrier for electrons subtracts, is unchecked, as are the density, the permittivity and the bonds.", "properties": {}}, "caveats": ["The barriers rest on the dipoles of the film's faces, which the potential and the assumed amount of hydrogen set, and the standard errors leave that out. The potential feels no long-range field, and nothing keeps a film unpolarised. So a stack's barriers are for the film's middle, between faces whose own can differ by 2 eV. An insulator that is grown on a sheet may meet it quite differently, and its screening of the sheet's gap isn't included.", "A stack has a gap if r²SCAN gives it over 0.3 eV at its one k-point. The others are averaged in, and the mean is unsound if they are the majority.", "By our own rule, a cell is partly crystallised if its cations' strongest Bragg peak is over half a perfect crystal's. Glassy ones have 0.15 to 0.4 of it, and some lie between.", "The hybrid's gaps of these glasses can miss those of real films by about 2 eV either way. Silica's is 9.9 eV against a measured 8.9 (Afanas'ev and Stesmans, 2000).", "The quick quench leaves defects in some films, such as molecules of water, or silicon with under four anions."], "against_photoemission": "This very pair wasn't compared. In the check's SiO₂ on multilayer MoTe₂, the insulator's conduction edge over the channel's valence edge is 0.28 eV below one group's measured value. Nitrogen moves the valence edge, and this design may miss by another amount.", "this_stack": {"electron_barrier_ev": 1.959, "hole_barrier_ev": 4.845, "r2scan_gap_at_one_k_point_ev": 0.044}, "mean_of_all_stacks": {"electron_barrier_ev": 2.144, "hole_barrier_ev": 4.65, "percent_with_a_gap": 75.0}, "partly_crystallised": false, "strongest_bragg_peak_of_the_cations": 0.189, "closest_pair_across_without_hydrogen": {"atoms": "Te–O", "angstrom": 3.16}, "hydrogens_on_no_anion": 0, "oxygens_with_two_or_more_hydrogens": 0, "silicons_with_under_four_anions": 0, "quench_ps": 13.8, "structure_from_learned_potential": {"lattice_angstrom": [[12.271, 0.0, 0.0], [-6.135, 10.627, 0.0], [0.0, 0.0, 28.456]], "sites_fractional": [["Mo", 0.1622, 0.6627, 0.0653], ["Te", 0.8284, 0.3295, 0.0028], ["Te", 0.8292, 0.3284, 0.1289], ["Mo", 0.3283, 0.9958, 0.0651], ["Te", 0.9949, 0.6622, 0.0025], ["Te", 0.9965, 0.6643, 0.1284], ["Mo", 0.1619, 0.1634, 0.065], ["Te", 0.8277, 0.8285, 0.0024], ["Te", 0.8288, 0.8299, 0.129], ["Mo", 0.3279, 0.4965, 0.0655], ["Te", 0.9944, 0.1624, 0.0018], ["Te", 0.9954, 0.163, 0.1282], ["Mo", 0.4948, 0.8299, 0.066], ["Te", 0.1617, 0.496, 0.002], ["Te", 0.1618, 0.4964, 0.1285], ["Mo", 0.4951, 0.3287, 0.0658], ["Te", 0.1613, 0.9957, 0.0021], ["Te", 0.1622, 0.997, 0.128], ["Mo", 0.6626, 0.6632, 0.0661], ["Te", 0.3295, 0.3304, 0.0023], ["Te", 0.3277, 0.3297, 0.1282], ["Mo", 0.8285, 0.9957, 0.0656], ["Te", 0.4949, 0.6636, 0.0034], ["Te", 0.4947, 0.6623, 0.1287], ["Mo", 0.6623, 0.1627, 0.0656], ["Te", 0.3291, 0.829, 0.0022], ["Te", 0.3272, 0.8294, 0.1286], ["Mo", 0.8297, 0.4957, 0.0662], ["Te", 0.4957, 0.1626, 0.0023], ["Te", 0.4952, 0.1611, 0.1283], ["Mo", 0.9947, 0.8298, 0.0655], ["Te", 0.6632, 0.4947, 0.0037], ["Te", 0.6623, 0.4958, 0.129], ["Mo", 0.9955, 0.3299, 0.0654], ["Te", 0.6616, 0.9955, 0.0027], ["Te", 0.6625, 0.9962, 0.129], ["Si", 0.032, 0.9488, 0.4477], ["O", 0.0941, 0.4553, 0.458], ["O", 0.0956, 0.9985, 0.7441], ["O", 0.6754, 0.8441, 0.2573], ["O", 0.337, 0.4871, 0.453], ["O", 0.4237, 0.0145, 0.3295], ["Ga", 0.9225, 0.7159, 0.586], ["O", 0.5376, 0.5955, 0.613], ["N", 0.8803, 0.2433, 0.4267], ["Si", 0.9613, 0.3302, 0.4741], ["Si", 0.4125, 0.6289, 0.7458], ["Si", 0.6553, 0.6058, 0.6436], ["O", 0.9937, 0.5792, 0.7723], ["O", 0.1748, 0.8776, 0.6841], ["Si", 0.2936, 0.3372, 0.7573], ["O", 0.7991, 0.7966, 0.7562], ["O", 0.1235, 0.3083, 0.3963], ["O", 0.1596, 0.4826, 0.5452], ["Si", 0.0284, 0.0797, 0.7534], ["Ga", 0.1312, 0.2176, 0.6607], ["Si", 0.4062, 0.2541, 0.3836], ["Si", 0.8488, 0.2167, 0.8478], ["O", 0.4102, 0.7379, 0.7809], ["N", 0.3414, 0.4893, 0.777], ["Ga", 0.3405, 0.2629, 0.5882], ["Si", 0.4915, 0.9199, 0.6102], ["O", 0.7214, 0.744, 0.6692], ["O", 0.5177, 0.9605, 0.6674], ["O", 0.8684, 0.5834, 0.5413], ["O", 0.6758, 0.6293, 0.823], ["Si", 0.4352, 0.1956, 0.766], ["O", 0.7572, 0.8555, 0.3885], ["O", 0.7653, 0.1362, 0.6836], ["O", 0.5579, 0.2898, 0.7347], ["Si", 0.2913, 0.9911, 0.351], ["Si", 0.3193, 0.6521, 0.644], ["Si", 0.6664, 0.4296, 0.7162], ["Si", 0.5768, 0.0846, 0.8078], ["Si", 0.0364, 0.887, 0.3014], ["O", 0.0863, 0.6301, 0.5049], ["O", 0.8785, 0.5591, 0.4509], ["O", 0.9114, 0.6767, 0.3716], ["O", 0.9884, 0.6459, 0.6892], ["Si", 0.7397, 0.9622, 0.5787], ["O", 0.9304, 0.0916, 0.3655], ["O", 0.1582, 0.8911, 0.327], ["Si", 0.9077, 0.6165, 0.32], ["O", 0.4016, 0.176, 0.5573], ["O", 0.0671, 0.7299, 0.6063], ["O", 0.8343, 0.0126, 0.6242], ["O", 0.0645, 0.0918, 0.5458], ["O", 0.3433, 0.3338, 0.3981], ["Si", 0.0915, 0.5518, 0.2742], ["N", 0.3557, 0.215, 0.2539], ["N", 0.3009, 0.1385, 0.3445], ["O", 0.2091, 0.6931, 0.2696], ["O", 0.3984, 0.9612, 0.5865], ["O", 0.1424, 0.2213, 0.7792], ["Si", 0.1964, 0.4056, 0.5831], ["O", 0.7702, 0.8434, 0.8648], ["O", 0.824, 0.0772, 0.8615], ["O", 0.6689, 0.9016, 0.7996], ["O", 0.1644, 0.107, 0.6247], ["Si", 0.7914, 0.6768, 0.7859], ["Si", 0.1705, 0.5623, 0.4984], ["Si", 0.793, 0.2515, 0.3809], ["Si", 0.2292, 0.1627, 0.2985], ["O", 0.5404, 0.3478, 0.3584], ["O", 0.5451, 0.7099, 0.4423], ["O", 0.6249, 0.6252, 0.9126], ["O", 0.9366, 0.3136, 0.8911], ["N", 0.4424, 0.7608, 0.6091], ["Ga", 0.6978, 0.4359, 0.5691], ["Si", 0.1136, 0.7385, 0.6584], ["O", 0.017, 0.9513, 0.3913], ["O", 0.3593, 0.9997, 0.4967], ["O", 0.3749, 0.2806, 0.7837], ["Si", 0.896, 0.948, 0.3666], ["O", 0.9288, 0.7339, 0.8106], ["O", 0.9242, 0.0195, 0.7951], ["Si", 0.558, 0.8581, 0.2755], ["O", 0.1875, 0.4973, 0.859], ["Si", 0.0894, 0.0044, 0.5823], ["O", 0.124, 0.2637, 0.8676], ["O", 0.508, 0.9473, 0.8346], ["Si", 0.6327, 0.0229, 0.7035], ["Si", 0.525, 0.6978, 0.5797], ["O", 0.3132, 0.6667, 0.4825], ["O", 0.6236, 0.2373, 0.3031], ["Si", 0.5762, 0.0925, 0.3224], ["O", 0.97, 0.2949, 0.8115], ["Si", 0.522, 0.8257, 0.819], ["Si", 0.3124, 0.039, 0.4503], ["N", 0.3079, 0.5127, 0.3574], ["O", 0.7127, 0.1904, 0.8297], ["O", 0.669, 0.8115, 0.573], ["Si", 0.6966, 0.7874, 0.7187], ["N", 0.9834, 0.1143, 0.7022], ["O", 0.4577, 0.8126, 0.2318], ["O", 0.765, 0.6073, 0.6121], ["Si", 0.2737, 0.4143, 0.4042], ["O", 0.5624, 0.6871, 0.7389], ["O", 0.2809, 0.5208, 0.6197], ["Si", 0.9617, 0.0968, 0.513], ["O", 0.6298, 0.9977, 0.5862], ["O", 0.4851, 0.7635, 0.3199], ["Si", 0.0658, 0.3596, 0.8582], ["Si", 0.8704, 0.6724, 0.4264], ["O", 0.4882, 0.1465, 0.8089], ["Si", 0.8015, 0.959, 0.8293], ["O", 0.1894, 0.965, 0.5622], ["Si", 0.6496, 0.7133, 0.4053], ["O", 0.962, 0.798, 0.4579], ["Si", 0.191, 0.9442, 0.7346], ["O", 0.2773, 0.3514, 0.558], ["O", 0.3597, 0.6334, 0.6962], ["O", 0.3323, 0.0673, 0.7393], ["O", 0.5708, 0.6316, 0.3595], ["Si", 0.4215, 0.6267, 0.4761], ["O", 0.2186, 0.6954, 0.6562], ["O", 0.7123, 0.9323, 0.707], ["O", 0.7611, 0.5007, 0.3104], ["O", 0.286, 0.9476, 0.4051], ["O", 0.1407, 0.4508, 0.2832], ["O", 0.7558, 0.3602, 0.3789], ["O", 0.6022, 0.0036, 0.2879], ["O", 0.0063, 0.4955, 0.2269], ["O", 0.1776, 0.0285, 0.4625], ["Ga", 0.347, 0.5617, 0.837], ["O", 0.7927, 0.4158, 0.7016], ["N", 0.7688, 0.5583, 0.7506], ["Ga", 0.4203, 0.3616, 0.66], ["O", 0.8914, 0.3931, 0.5038], ["O", 0.9984, 0.2408, 0.504], ["O", 0.3991, 0.5341, 0.281], ["O", 0.0019, 0.5602, 0.3151], ["O", 0.82, 0.028, 0.5331], ["O", 0.9114, 0.8986, 0.3153], ["O", 0.1047, 0.6906, 0.8498], ["O", 0.2175, 0.2875, 0.2989], ["O", 0.7277, 0.6509, 0.4276], ["Si", 0.8445, 0.0619, 0.6766], ["Si", 0.896, 0.5487, 0.728], ["Si", 0.6435, 0.7007, 0.8643], ["Si", 0.2567, 0.4387, 0.3031], ["Si", 0.9758, 0.2332, 0.3828], ["N", 0.4452, 0.2557, 0.234], ["Si", 0.4505, 0.6194, 0.3309], ["Si", 0.6702, 0.3649, 0.336], ["N", 0.5056, 0.7066, 0.856], ["O", 0.9601, 0.7391, 0.2834], ["O", 0.4144, 0.1784, 0.4292], ["O", 0.908, 0.2786, 0.3432], ["O", 0.4727, 0.6319, 0.5291], ["Si", 0.934, 0.5436, 0.5005], ["O", 0.594, 0.0521, 0.7532], ["N", 0.2789, 0.3139, 0.6996], ["O", 0.1188, 0.0332, 0.276], ["O", 0.158, 0.8359, 0.7744], ["Si", 0.339, 0.0268, 0.552], ["O", 0.662, 0.1191, 0.3697], ["O", 0.9552, 0.8771, 0.5885], ["O", 0.0883, 0.2997, 0.617], ["Si", 0.0486, 0.7118, 0.8016], ["O", 0.9567, 0.0171, 0.4665], ["N", 0.5891, 0.4762, 0.6791], ["H", 0.2855, 0.7165, 0.2521], ["H", 0.7499, 0.8679, 0.2758], ["H", 0.9743, 0.5463, 0.2138], ["H", 0.4713, 0.7632, 0.2085], ["H", 0.0817, 0.1996, 0.8913], ["H", 0.1436, 0.7598, 0.8715], ["H", 0.6729, 0.5834, 0.9176], ["H", 0.1315, 0.2244, 0.8144]]}, "structure_after_r2scan": {"lattice_angstrom": [[12.271, 0.0, 0.0], [-6.135, 10.627, 0.0], [0.0, 0.0, 28.456]], "sites_fractional": [["Mo", 0.1436, 0.6408, 0.0619], ["Te", 0.8087, 0.3076, 0.9993], ["Te", 0.8101, 0.3069, 0.1264], ["Mo", 0.3087, 0.9733, 0.0623], ["Te", 0.9748, 0.6405, 0.9996], ["Te", 0.9769, 0.6413, 0.1251], ["Mo", 0.1432, 0.1417, 0.0624], ["Te", 0.8107, 0.8094, 0.9999], ["Te", 0.8098, 0.8087, 0.1265], ["Mo", 0.3095, 0.4742, 0.0619], ["Te", 0.976, 0.141, 0.9991], ["Te", 0.9767, 0.1419, 0.1257], ["Mo", 0.4752, 0.8088, 0.0625], ["Te", 0.143, 0.4739, 0.9984], ["Te", 0.1439, 0.4741, 0.1251], ["Mo", 0.4746, 0.3066, 0.063], ["Te", 0.1422, 0.9741, 0.9993], ["Te", 0.1433, 0.9754, 0.1259], ["Mo", 0.6438, 0.6426, 0.0629], ["Te", 0.3099, 0.3077, 0.9988], ["Te", 0.3084, 0.3084, 0.1257], ["Mo", 0.8098, 0.9747, 0.0629], ["Te", 0.4765, 0.6424, 0.9994], ["Te", 0.4755, 0.6415, 0.1253], ["Mo", 0.6434, 0.1416, 0.0628], ["Te", 0.3093, 0.8076, 0.9985], ["Te", 0.3077, 0.8071, 0.1256], ["Mo", 0.8091, 0.4725, 0.0632], ["Te", 0.4761, 0.1409, 0.9995], ["Te", 0.4754, 0.1398, 0.1259], ["Mo", 0.976, 0.8087, 0.063], ["Te", 0.6427, 0.4732, 0.0008], ["Te", 0.6422, 0.474, 0.1261], ["Mo", 0.9759, 0.308, 0.0622], ["Te", 0.643, 0.9748, 0.9993], ["Te", 0.6429, 0.9748, 0.1259], ["Si", 0.0347, 0.9492, 0.448], ["O", 0.0972, 0.4564, 0.4582], ["O", 0.1036, 0.0105, 0.7446], ["O", 0.6737, 0.8379, 0.2581], ["O", 0.3394, 0.4859, 0.4539], ["O", 0.4265, 0.0119, 0.3307], ["Ga", 0.9292, 0.7202, 0.5882], ["O", 0.5433, 0.5974, 0.612], ["N", 0.8829, 0.2439, 0.4275], ["Si", 0.9652, 0.3311, 0.4745], ["Si", 0.4161, 0.6349, 0.7507], ["Si", 0.6593, 0.6111, 0.645], ["O", 0.0008, 0.5925, 0.775], ["O", 0.1768, 0.8862, 0.6836], ["Si", 0.297, 0.348, 0.7584], ["O", 0.8075, 0.8089, 0.7548], ["O", 0.1246, 0.3071, 0.3968], ["O", 0.1652, 0.4847, 0.5452], ["Si", 0.0352, 0.0912, 0.7542], ["Ga", 0.1344, 0.2224, 0.6619], ["Si", 0.4077, 0.2536, 0.383], ["Si", 0.8456, 0.2299, 0.8448], ["O", 0.4239, 0.756, 0.7794], ["N", 0.3457, 0.4947, 0.7786], ["Ga", 0.3439, 0.2653, 0.5913], ["Si", 0.4958, 0.9231, 0.6108], ["O", 0.7192, 0.7491, 0.6696], ["O", 0.5217, 0.9669, 0.6671], ["O", 0.8743, 0.5795, 0.5464], ["O", 0.6883, 0.6451, 0.8242], ["Si", 0.4366, 0.2029, 0.7663], ["O", 0.7579, 0.8541, 0.3885], ["O", 0.7676, 0.1415, 0.6843], ["O", 0.5636, 0.3004, 0.7373], ["Si", 0.294, 0.991, 0.3515], ["Si", 0.3265, 0.6575, 0.6473], ["Si", 0.6731, 0.4392, 0.7189], ["Si", 0.5726, 0.0879, 0.8081], ["Si", 0.0393, 0.8865, 0.3021], ["O", 0.0878, 0.6297, 0.5053], ["O", 0.8764, 0.5589, 0.4547], ["O", 0.9136, 0.6737, 0.3738], ["O", 0.9968, 0.65, 0.6903], ["Si", 0.743, 0.9659, 0.5792], ["O", 0.9305, 0.0901, 0.3664], ["O", 0.1604, 0.8895, 0.3282], ["Si", 0.9107, 0.6152, 0.3217], ["O", 0.4055, 0.1799, 0.5594], ["O", 0.0737, 0.7336, 0.6075], ["O", 0.8359, 0.0174, 0.6248], ["O", 0.0695, 0.0938, 0.5459], ["O", 0.3446, 0.3326, 0.3985], ["Si", 0.0966, 0.5554, 0.2763], ["N", 0.345, 0.2153, 0.2464], ["N", 0.3044, 0.1381, 0.3439], ["O", 0.2165, 0.696, 0.2756], ["O", 0.402, 0.9636, 0.5868], ["O", 0.1446, 0.2327, 0.7787], ["Si", 0.2021, 0.4106, 0.5846], ["O", 0.7868, 0.8623, 0.8641], ["O", 0.8299, 0.0948, 0.86], ["O", 0.6772, 0.9182, 0.7987], ["O", 0.1725, 0.1146, 0.6245], ["Si", 0.7999, 0.692, 0.7864], ["Si", 0.1733, 0.5635, 0.4986], ["Si", 0.7938, 0.25, 0.382], ["Si", 0.2346, 0.1632, 0.2966], ["O", 0.5428, 0.3481, 0.3585], ["O", 0.5459, 0.709, 0.4422], ["O", 0.6505, 0.6459, 0.9134], ["O", 0.9325, 0.3322, 0.8862], ["N", 0.4482, 0.7639, 0.6103], ["Ga", 0.7351, 0.4325, 0.589], ["Si", 0.1213, 0.7457, 0.66], ["O", 0.0179, 0.9498, 0.3917], ["O", 0.365, 0.0057, 0.4973], ["O", 0.3738, 0.2844, 0.7837], ["Si", 0.8971, 0.9468, 0.3668], ["O", 0.9388, 0.7511, 0.8094], ["O", 0.9308, 0.032, 0.795], ["Si", 0.5588, 0.8551, 0.2765], ["O", 0.1801, 0.5167, 0.8504], ["Si", 0.0959, 0.009, 0.5831], ["O", 0.1141, 0.2793, 0.861], ["O", 0.5102, 0.9539, 0.8354], ["Si", 0.6342, 0.0289, 0.7044], ["Si", 0.5294, 0.7011, 0.5803], ["O", 0.3153, 0.6673, 0.4818], ["O", 0.6278, 0.2351, 0.3048], ["Si", 0.5788, 0.0902, 0.3238], ["O", 0.9595, 0.3079, 0.8061], ["Si", 0.5294, 0.834, 0.8201], ["Si", 0.3159, 0.041, 0.4505], ["N", 0.3094, 0.5115, 0.3584], ["O", 0.7066, 0.1984, 0.8289], ["O", 0.6734, 0.8152, 0.5726], ["Si", 0.697, 0.7924, 0.7202], ["N", 0.987, 0.1197, 0.7019], ["O", 0.4561, 0.809, 0.2339], ["O", 0.7731, 0.613, 0.6153], ["Si", 0.2752, 0.4132, 0.405], ["O", 0.5674, 0.6894, 0.7417], ["O", 0.2818, 0.5259, 0.6216], ["Si", 0.9664, 0.0986, 0.5134], ["O", 0.6319, 0.0001, 0.5851], ["O", 0.4872, 0.7624, 0.3215], ["Si", 0.0604, 0.3821, 0.8514], ["Si", 0.8716, 0.6716, 0.4282], ["O", 0.4809, 0.1469, 0.8094], ["Si", 0.8077, 0.9743, 0.8291], ["O", 0.1941, 0.9685, 0.5623], ["Si", 0.6507, 0.7119, 0.4054], ["O", 0.9641, 0.7987, 0.4589], ["Si", 0.1977, 0.9552, 0.7342], ["O", 0.2854, 0.3576, 0.5604], ["O", 0.3689, 0.6385, 0.6984], ["O", 0.3391, 0.0782, 0.7361], ["O", 0.5721, 0.629, 0.3598], ["Si", 0.4233, 0.6264, 0.4765], ["O", 0.2303, 0.7079, 0.6583], ["O", 0.7131, 0.9372, 0.7071], ["O", 0.7644, 0.4995, 0.3118], ["O", 0.2888, 0.9481, 0.4058], ["O", 0.1419, 0.4509, 0.2846], ["O", 0.7564, 0.3585, 0.3805], ["O", 0.6052, 0.0009, 0.2896], ["O", 0.017, 0.509, 0.2278], ["O", 0.1804, 0.0296, 0.4624], ["Ga", 0.3549, 0.5335, 0.8538], ["O", 0.7994, 0.4244, 0.7051], ["N", 0.7767, 0.572, 0.7509], ["Ga", 0.4247, 0.3672, 0.6629], ["O", 0.8953, 0.3924, 0.5051], ["O", 0.0056, 0.2429, 0.5034], ["O", 0.3999, 0.5332, 0.282], ["O", 0.0048, 0.5588, 0.3177], ["O", 0.8253, 0.0324, 0.5339], ["O", 0.9129, 0.8969, 0.3159], ["O", 0.1053, 0.7225, 0.8549], ["O", 0.2184, 0.2865, 0.3], ["O", 0.7293, 0.6511, 0.4285], ["Si", 0.8464, 0.0669, 0.6775], ["Si", 0.9037, 0.5591, 0.7306], ["Si", 0.657, 0.7201, 0.8653], ["Si", 0.2574, 0.437, 0.3039], ["Si", 0.977, 0.2321, 0.3833], ["N", 0.4475, 0.2694, 0.2356], ["Si", 0.4512, 0.6177, 0.3317], ["Si", 0.6724, 0.3634, 0.3367], ["N", 0.5238, 0.7264, 0.8577], ["O", 0.9625, 0.7373, 0.2853], ["O", 0.4176, 0.1795, 0.4289], ["O", 0.9077, 0.2761, 0.3439], ["O", 0.4752, 0.6353, 0.5295], ["Si", 0.9351, 0.5422, 0.5033], ["O", 0.5921, 0.0597, 0.7528], ["N", 0.2812, 0.3175, 0.7], ["O", 0.1208, 0.0305, 0.2768], ["O", 0.1681, 0.8474, 0.7736], ["Si", 0.3441, 0.0308, 0.5527], ["O", 0.6631, 0.1168, 0.3716], ["O", 0.9621, 0.8818, 0.5905], ["O", 0.0915, 0.3018, 0.6167], ["Si", 0.0578, 0.7285, 0.803], ["O", 0.9598, 0.0179, 0.4669], ["N", 0.5949, 0.4807, 0.6797], ["H", 0.2892, 0.7217, 0.2555], ["H", 0.7502, 0.8619, 0.2752], ["H", 0.9954, 0.5657, 0.2124], ["H", 0.4716, 0.7684, 0.2076], ["H", 0.0603, 0.2081, 0.8806], ["H", 0.1888, 0.7372, 0.8602], ["H", 0.695, 0.5999, 0.9125], ["H", 0.128, 0.2433, 0.8148]]}, "definitions": "The barrier for holes is the channel's valence edge less the insulator's, and that for electrons is the insulator's conduction edge less the channel's. By our own rule, the glass's valence edge passes over one filled level for every 20 anions, which in oxides usually puts it 0.2 to 0.7 eV under the highest, and with nitrogen can put it further. Its conduction edge passes over up to as many empty levels that are spread over fewer than ten atoms.", "run_times": ["r²SCAN and HSE06 on the channel in our DFT code, 2 runs (3 to 12 atoms): 17 to 235 s each on 16 vCPUs (AMD EPYC, Intel Xeon).", "melt, quench and vibrations of the glass with PET-MAD, 6 runs (117 atoms): 2,548 to 3,934 s each on 4 vCPUs (AMD EPYC).", "r²SCAN relaxation of the glass in our DFT code, 6 runs (117 atoms): 154 to 211 s each on 16 vCPUs (AMD EPYC).", "levels of the glass in our DFT code, once with HSE06 and twice with dielectric-dependent PBE0, 6 runs (117 atoms): 202 to 371 s each on 16 vCPUs (AMD EPYC).", "melt and quench of the film with PET-MAD, 16 runs (174 atoms): 1,606 to 3,369 s each on 4 vCPUs (AMD EPYC, Intel Xeon).", "relaxation of the sheet on the film with PET-MAD and D3, 16 runs (210 atoms): 471 to 1,171 s each on 4 vCPUs (AMD EPYC, Intel Xeon).", "r²SCAN+rVV10 relaxation of the stack in our DFT code, 16 runs (210 atoms): 83 to 332 s each on 16 vCPUs (AMD EPYC)."]}